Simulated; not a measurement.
{"formula": "YZn3As3", "space_group": "P6_3/mmc", "property": "phonon spectrum", "method": {"name": "harmonic phonons by finite displacements in r²SCAN", "program": "Our DFT code for the forces and phonopy 4.13 for the interpolation, with our own scripts for the force constants and sums", "known_error": "In our tests of r²SCAN, 11 of 136 crystals with a measured structure had an imaginary mode, and in 7 crystals whose lowest mode was at 20i to 73i cm⁻¹, VASP's lay within 9 cm⁻¹ of it."}, "notes": ["The force constants are from frozen waves at 4 distinct wavevectors, on a superlattice that is at least 8 Å across.", "The LO–TO splitting is from Born charges and ε∞ found by perturbation theory in our DFT code with r²SCAN.", "The optical frequencies at Γ are without the shift of the longitudinal modes.", "The zone's boundary is listed only where a wave doubles the cell.", "The dispersion's lines are in the reciprocal axes of the conventional cell, and run from Γ up to the wave that doubles the primitive cell. A point with * is interpolated, which is least sure for the lowest branches, and can make a real mode imaginary. At ζ = 0 the longitudinal modes have their shift for that direction. On a superlattice under 10 Å across, a low mode with * can be off by half or more, as one was in our test of HfVGe.", "A negative frequency is an imaginary one."], "caution": "Some of these results are doubtful; see the notes after them.", "values": {"has_imaginary_modes": true, "most_imaginary_frequency_cm-1": -24, "most_imaginary_at": "Γ", "highest_frequency_cm-1": 282, "optical_frequencies_at_gamma_cm-1": [-24, -24, -21, -21, 22, 30, 30, 36, 67, 67, 76, 76, 77, 81, 110, 110, 112, 112, 133, 146, 163, 172, 179, 179, 179, 179, 184, 186, 186, 186, 186, 189, 209, 234, 243, 273, 273, 273, 273], "highest_longitudinal_frequency_at_gamma_cm-1": 281, "frequencies_at_zone_boundary_cm-1": {"A": [-22, -22, -22, -22, 19, 19, 19, 19, 33, 33, 44, 44, 72, 72, 72, 72, 111, 111, 111, 111, 112, 112, 162, 162, 179, 179, 179, 179, 186, 186, 186, 186, 187, 187, 209, 209, 243, 243, 273, 273, 273, 273], "M": [40, 40, 49, 49, 59, 69, 76, 78, 78, 82, 87, 96, 96, 103, 110, 111, 118, 133, 134, 138, 157, 158, 159, 161, 185, 185, 186, 186, 189, 190, 191, 193, 201, 205, 210, 211, 212, 215, 244, 244, 275, 275], "L": [40, 40, 49, 49, 66, 66, 72, 72, 84, 84, 91, 91, 99, 99, 111, 111, 126, 126, 136, 136, 157, 157, 160, 160, 185, 185, 186, 186, 189, 189, 192, 192, 203, 203, 210, 210, 213, 213, 244, 244, 275, 275]}, "dispersion_cm-1": {"(ζ, 0, 0)": {"ζ = 0": [-24, -23, -21, -21, 0, 0, 0, 22, 30, 30, 36, 67, 67, 76, 76, 77, 81, 110, 111, 111, 112, 133, 146, 163, 172, 179, 179, 179, 184, 186, 186, 186, 186, 189, 209, 221, 234, 243, 273, 273, 273, 281], "ζ = 1/4*": [26, 26, 31, 34, 53, 59, 66, 68, 70, 72, 80, 90, 98, 104, 104, 106, 110, 112, 121, 126, 130, 139, 154, 154, 158, 160, 169, 173, 181, 182, 187, 188, 198, 204, 205, 218, 222, 230, 270, 271, 274, 274], "ζ = 1/2": [40, 40, 49, 49, 59, 69, 76, 78, 78, 82, 87, 96, 96, 103, 110, 111, 118, 133, 134, 138, 157, 158, 159, 161, 185, 185, 186, 186, 189, 190, 191, 193, 201, 205, 210, 211, 212, 215, 244, 244, 275, 275]}, "(ζ, ζ, 0)": {"ζ = 0": [-24, -23, -21, -21, 0, 0, 0, 22, 30, 30, 36, 67, 67, 76, 76, 77, 81, 110, 111, 111, 112, 133, 146, 163, 172, 179, 179, 179, 184, 186, 186, 186, 186, 189, 209, 221, 234, 243, 273, 273, 273, 281], "ζ = 1/3*": [50, 50, 72, 72, 83, 86, 88, 88, 90, 90, 100, 100, 106, 106, 113, 116, 134, 134, 151, 151, 153, 153, 157, 157, 161, 161, 192, 192, 194, 194, 197, 198, 203, 204, 209, 209, 213, 213, 214, 214, 282, 282], "ζ = 1/2": [40, 40, 49, 49, 59, 69, 76, 78, 78, 82, 87, 96, 96, 103, 110, 111, 118, 133, 134, 138, 157, 158, 159, 161, 185, 185, 186, 186, 189, 190, 191, 193, 201, 205, 210, 211, 212, 215, 244, 244, 275, 275]}, "(0, 0, ζ)": {"ζ = 0": [-24, -24, -21, -21, 0, 0, 0, 30, 30, 36, 37, 67, 67, 76, 76, 77, 81, 110, 110, 111, 111, 136, 146, 172, 179, 179, 179, 179, 184, 186, 186, 186, 186, 189, 208, 209, 243, 244, 273, 273, 273, 273], "ζ = 1/4*": [-23, -23, -21, -21, 10, 10, 19, 27, 27, 35, 38, 61, 69, 69, 75, 75, 96, 110, 110, 111, 111, 126, 153, 169, 179, 179, 179, 179, 185, 186, 186, 186, 186, 188, 208, 209, 243, 243, 273, 273, 273, 273], "ζ = 1/2": [-22, -22, -22, -22, 19, 19, 19, 19, 33, 33, 44, 44, 72, 72, 72, 72, 111, 111, 111, 111, 112, 112, 162, 162, 179, 179, 179, 179, 186, 186, 186, 186, 187, 187, 209, 209, 243, 243, 273, 273, 273, 273]}}, "density_of_states": {"bin_width_cm-1": 20, "percent_of_modes": [0, 4, 6, 10, 10, 10, 6, 10, 7, 13, 11, 3, 2, 6, 0], "percent_imaginary": 0.3}, "mean_frequency_cm-1": null, "zero_point_energy_meV_per_atom": null, "vibrational_entropy_J_per_K_mol_atoms": null, "isochoric_heat_capacity_J_per_K_mol_atoms": null}, "structure": {"cell": {"a": 4.11, "c": 20.412}, "sites": [["Y", "2a", 0, 0, 0], ["Zn", "2c", "1/3", "2/3", 0.25], ["Zn", "4f", "1/3", "2/3", 0.6283], ["As", "2d", "1/3", "2/3", 0.75], ["As", "4f", "1/3", "2/3", 0.0841]], "relaxed_in": "r²SCAN", "starting_structure": "a calculated one, made by putting other elements into a structure from the Materials Project or the Crystallography Open Database and relaxing it with the learned potential PET-OMat"}, "ground_state": {"method": "r²SCAN", "program": "our DFT code", "energy_above_hull_meV_per_atom": 0, "magnetic_order": "none"}, "notes_on_the_results": {"notes": ["There are imaginary modes at 2 of the 4 wavevectors that were calculated. The lowest calculated mode is 24i cm⁻¹ at Γ. It has 52% of its kinetic energy on As and 44% on Zn, and moves the atoms mostly perpendicular to c. So the crystal would probably distort at 0 K, unless zero-point motion prevents it. Heat can make such a structure stable, which harmonic phonons can't show.", "The sums over the modes don't count as values, since they need every mode to be real. With every imaginary mode, which is 0.3% of all, taken as a real one of the same size, the sums over the zone give a mean frequency of 144 cm⁻¹, a zero-point energy of 26.8 meV per atom, and at 298 K an entropy of 38.1 and a heat capacity of 23.8 J/(K·mol of atoms).", "The remaining notes are on the crystal's structure and ground state.", "Only estimates put some other structures of this formula higher, so one may still be lower. They rest partly on a stored DFT result in our DFT code's r²SCAN+rVV10, shifted by a fit to the scale of our DFT code's r²SCAN, and partly on a structure that a learned potential relaxed, and DFT didn't.", "In r²SCAN, a gap as narrow as this crystal's is often half the real one, or less."]}, "run_times": {"this_property": ["Our DFT code, r²SCAN single point (14 atoms, 200 k-points): 32 s on 4 vCPUs (AMD EPYC).", "Our DFT code, r²SCAN single point, 29 runs: from 28 s (14 atoms, 200 k-points) to 99 s (28 atoms, 100 k-points) on 16 vCPUs (AMD EPYC), summing to 27 min.", "Our DFT code, r²SCAN DFPT permittivity and Born charges with their ground state (14 atoms, 128 k-points, 507-point k-mesh for the density and further k-points of its own for the field's response): 3.5 min on 16 vCPUs (AMD EPYC).", "phonopy, phonon spectrum and thermal properties from given force constants (14 atoms): 3 s on 4 vCPUs (AMD EPYC).", "phonopy, phonon density of states from given force constants (14 atoms): 2 s on 4 vCPUs (AMD EPYC).", "phonopy, phonon dispersion from given force constants (14 atoms): 2 s on 4 vCPUs (AMD EPYC).", "Together these used 8.1 vCPU-hours."]}}